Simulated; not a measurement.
{"formula": "V6InGe", "space_group": "Pm-3", "property": "optical response and colour of a metal", "method": {"name": "r²SCAN", "program": "dft", "known_error": "In our tests on 21 metals, its reflectance near 633 nm missed the measured one by 4 percentage points in the median, but by 19 to 28 in copper, TiN and AuAl₂, and in an earlier test by 38 in VN."}, "notes": ["The spectrum is that of independent particles, without local fields or spin–orbit coupling. The free electrons' damping isn't calculated, but taken as 0.1 eV. The transitions between bands are smeared by 0.1 eV, and their lifetimes, which would smooth peaks and dips, are left out.", "A reflectance is a flat surface's at normal incidence, and the colour is that of its mirror reflection in daylight. They and ε are means over polarisations. The film is free-standing and has that mean ε, and the sunlight is AM1.5G. The sphere is far smaller than the wavelength, and a value for a range is a mean over photon energy.", "These are the figures of the magnetic order that is given, and can change much with that order. The plasma energy and colour can be far off if the moments are false. Its magnetic order, with its orbitals, has less symmetry than the structure, and so adds to any difference between polarisations. Domains, or warmth, would average that part out.", "The lowest plasmon is taken as the first energy at which ε₁ rises through zero with an ε₂ under 2, or under 5 if that zero is sharp. The strongest peak of energy loss can lie far higher. Over 8 eV ε₁ often grazes zero, so the plasmon can be many eV wide, and another zero could have counted. Its energy hasn't been tested against measurement.", "The remaining notes are on the crystal's structure and ground state.", "r²SCAN can give a metal moments that are too large, or that the real one lacks, and can choose the wrong order."], "caution": "The crystal's structure or ground state is in some doubt; see the notes after the results.", "structure": {"cell": {"a": 4.916}, "sites": [["V", "6f", 0.258, 0, 0.5], ["In", "1a", 0, 0, 0], ["Ge", "1b", 0.5, 0.5, 0.5]], "relaxed_in": "r²SCAN", "starting_structure": "a guess, made by putting other elements into another crystal's structure, and relaxing or resizing it with learned potentials"}, "values": {"unscreened_plasma_energy_of_free_electrons_eV": 1.84, "polarisation_of_plasmon_and_onset": "in the direction in which the crystal conducts best", "lowest_plasmon_eV": 18.5, "interband_onset_eV": null, "reflectance_percent": {"450 nm": 55, "550 nm": 57, "633 nm": 55, "650 nm": 55}, "permittivity_at_633_nm": {"ε1": 7.9, "ε2": 27}, "interband_ε2": {"0.5 eV": 63, "0.75 eV": 50, "1 eV": 39, "1.25 eV": 36, "1.5 eV": 27, "2 eV": 27, "3 eV": 20, "5 eV": 9.1}, "colour_CIELAB": {"L*": 80, "a*": -2, "b*": 1, "C*": 2}, "sunlight_absorbed_by_an_opaque_piece_percent": 43, "daylight_through_a_10_nm_film_percent": 16, "width_of_hyperbolic_range_eV": null, "absorption_of_a_small_sphere_in_water_um2_per_um3": {"400 to 700 nm": 11, "700 to 1350 nm": 4.1}, "mean_interband_ε2_from_800_to_2500_nm": 42}, "ground_state": {"method": "r²SCAN", "program": "dft", "energy_above_hull_meV_per_atom": 67, "magnetic_order": "antiferromagnetic"}, "notes_on_the_results": {"notes": ["The free electrons' plasma energy is 1.84 eV (2.0 at 55° from c, 1.8 at 43° from c and 1.8 at 35° from b). The plasmon is given for light polarised in the direction in which the crystal conducts best. That polarisation's ε₁ first rises through zero at 0.17 eV, but with an ε₂ of 134 that is too damped to count as a plasmon. The lowest zero that is sharp, or has little loss, is the plasmon at 18.50 eV.", "Up to 8 eV, the mean ε₂ of the transitions between bands has a local peak of 64 at 0.5 eV. For light polarised in the direction in which the crystal conducts best, the ε₂ of the transitions between bands is already over 1 at 0.3 eV, the lowest energy that is looked at, so no onset is given. A clear window, in which it stays under 1 just above the plasmon, is looked for only where the plasmon lies under 5 eV.", "At 633 nm, depending on the polarisation, the reflectance runs from 50 to 57%, a contrast of 7 points.", "The absorption of a small sphere of it in water has no strong, clear peak between 0.5 and 5 eV, but rises to 59 μm² per μm³ by 5 eV. The sphere's plasmon needs ε₁ near −3.5 and a small ε₂.", "From 2.23 eV to 2.98 eV, ε₁ is negative for one polarisation and positive for another, and that is the widest of several such stretches. But to count as hyperbolic it has to be larger in size than ε₂ in both, and no such range is 0.05 eV wide. Within that stretch it comes nearest at 2.84 eV, where ε is −2.5 + 19i at 45° from b and 3.0 + 24i at 55° from a.", "The order of its spins splits polarisations that the structure makes alike, so its contrast between polarisations and any hyperbolic range may owe something to that order, and aren't given as values.", "The remaining notes are on the crystal's structure and ground state.", "In its magnetic order, a distortion strains the crystal by up to 0.5% and shifts atoms by up to 0.05 Å, which is averaged out in the structure that is given."]}, "run_times": {"this_property": ["r²SCAN single point with independent-particle optics (8 atoms, 686 k-points, 120 bands, k·p interpolation between the k-points, spin-polarised): 48 s on 16 vCPUs (AMD EPYC)."]}}